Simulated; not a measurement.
{"formula": "MnB4", "space_group": "P2_1/c", "property": "the elastic constants, and the bulk, shear and Young's moduli", "method": {"name": "small strains, starting from the crystal as relaxed in vdW-DF3-opt2", "program": "VASP 6.6.1", "run_in": "vdW-DF3-opt2", "as_run": ["VASP strained the relaxed crystal, in vdW-DF3-opt2."], "in_general": "The cell is strained slightly along each independent direction, its atoms are relaxed, and the elastic constants are read from the stresses, in the ground state's own method and magnetic order. The moduli are Hill's means for a dense polycrystal at 0 K. They say how a perfect crystal gives at first, and nothing of when it yields or breaks. Our DFT code, VASP or ABINIT gives the forces and stresses, and our own scripts fit the constants to them. Outside our DFT code they also relax the atoms, and they correct VASP's stress for its cutoff."}, "notes": ["VASP strained the relaxed crystal, in vdW-DF3-opt2."], "values": {"bulk_modulus_in_GPa": 278, "shear_modulus_in_GPa": 241, "Young's_modulus_in_GPa": 561}, "structure": {"cell": {"a": 5.423, "b": 5.342, "c": 5.456, "beta": 114.88}, "sites": [["Mn", "4e", 0.2293, 0.0005, 0.223], ["B", "4e", 0.1355, 0.6863, 0.3617], ["B", "4e", 0.1707, 0.1302, 0.8246], ["B", "4e", 0.3374, 0.6301, 0.1576], ["B", "4e", 0.3705, 0.1806, 0.6252]], "relaxed_in": "vdW-DF3-opt2", "starting_structure": "a calculated one from the Materials Project"}, "notes_on_the_results": {"notes": ["Elastic constants in GPa (atoms relaxed under strains of about 2%, x along a and y in the plane of a and b): C₁₁ = 531, C₁₂ = 91.7, C₁₃ = 105, C₂₂ = 888, C₂₃ = 108, C₃₃ = 538, C₄₄ = 237, C₅₅ = 208, C₆₆ = 232, C₁₅ = 13.6, C₂₅ = 1.9, C₃₅ = −12.3, C₄₆ = −6.3.", "A polycrystal, by Hill's mean: bulk modulus 278 GPa, shear modulus 241 GPa, Young's modulus 561 GPa, Poisson's ratio 0.16."]}, "run_times": {"this_calculation": ["The learned potential PET-OMat, finite-difference Hessian to precondition DFT's relaxation, 8 runs (20 atoms): 11 to 14 s each on 4 vCPUs (AMD EPYC), summing to 97 s.", "VASP, vdW-DF3-opt2 relaxation in a fixed cell for the elastic constants, 8 runs (20 atoms, 11×11×11 k-mesh): from 14 min (4 steps) to 70 min (5 steps) on 32 vCPUs (AMD EPYC), summing to 4.9 h.", "Together these used 158 vCPU-hours."]}}